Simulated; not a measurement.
{"material": "amorphous Ga₂Ti₂O₇ on monolayer WS₂", "family": "amorphous insulators on monolayer channels", "design": {"channel": "WS2", "host": "Ga", "guest": "Ti", "share": 0.5, "nitrogen": 0}, "what": "one periodic stack of amorphous Ga₂Ti₂O₇ and monolayer WS₂, with two interfaces", "formula": "Ga22Ti22W12H8O81S24", "method": "A stack is periodic, with one perfect trigonal prismatic sheet of 12 formula units between the two faces of a film of the insulator. The film was melted and quenched alone by the learned potential PET-MAD, with every mass set to 25 u, and four hydrogens on each face, which extra anions balance (two H₂O in an oxide). Restraints kept it within 21 Å, the anions apart, and each hydrogen on an anion near its face. That potential, with D3's dispersion, laid the sheet on the film and set the stack's height. Then r²SCAN+rVV10 relaxed its atoms for up to about eight steps at Γ, and r²SCAN at one other k-point lined up the sheet and the film's middle by the potentials at their atoms. The insulator's edges are medians over 6 cells of the glass alone, which PET-MAD quenched and r²SCAN relaxed. They are from PBE0 with 1/ε∞ of exact exchange, in one snapshot of PET-MAD's zero-point and 300 K vibrations. The sheet is cut from the 2H crystal, as r²SCAN+rVV10 relaxes that. Its edges are the free sheet's in HSE06, each moved as spin–orbit coupling moves r²SCAN's. The code is our DFT code, but for the crystal, the spin–orbit shifts and the glass's ε∞, which are VASP's.", "check_against_measurements": {"summary": "This method failed its check, against 20 barriers for holes by photoemission on MoS₂ and WS₂ of one or more layers. A change of insulator was 1.31 eV off (root mean square), where 0.5 was allowed and predicting no change gives 1.28. The values were 1.0 eV off, and the worst, one each of TiO₂ and ZnO, 2.5 eV. Three changes of channel on silica were 0.95 eV off, against 0.57. Six conduction edges by internal photoemission were from 0.4 eV too low to 1.4 eV too high. These figures are from before hydrogen was tethered to the anions in the melt. The channel's gap, which the barrier for electrons subtracts, is unchecked, as are the density, the permittivity and the bonds.", "properties": {}}, "caveats": ["The barriers rest on the dipoles of the film's faces, which the potential and the assumed amount of hydrogen set, and the standard errors leave that out. The potential feels no long-range field, and nothing keeps a film unpolarised. So a stack's barriers are for the film's middle, between faces whose own can differ by 2 eV. An insulator that is grown on a sheet may meet it quite differently, and its screening of the sheet's gap isn't included.", "A stack has a gap if r²SCAN gives it over 0.3 eV at its one k-point. The others are averaged in, and the mean is unsound if they are the majority.", "By our own rule, a cell is partly crystallised if its cations' strongest Bragg peak is over half a perfect crystal's. Glassy ones have 0.15 to 0.4 of it, and some lie between.", "The hybrid's gaps of these glasses can miss those of real films by about 2 eV either way. Silica's is 9.9 eV against a measured 8.9 (Afanas'ev and Stesmans, 2000).", "The quick quench leaves defects in some films, such as molecules of water, or silicon with under four anions."], "this_stack": {"electron_barrier_ev": 0.474, "hole_barrier_ev": 2.798, "r2scan_gap_at_one_k_point_ev": 1.633}, "mean_of_all_stacks": {"electron_barrier_ev": 0.601, "hole_barrier_ev": 2.67, "percent_with_a_gap": 100.0}, "partly_crystallised": false, "strongest_bragg_peak_of_the_cations": 0.353, "closest_pair_across_without_hydrogen": {"atoms": "S–O", "angstrom": 2.98}, "hydrogens_on_no_anion": 0, "oxygens_with_two_or_more_hydrogens": 1, "quench_ps": 15.3, "structure_from_learned_potential": {"lattice_angstrom": [[10.97, 0.0, 0.0], [-5.485, 9.5, 0.0], [0.0, 0.0, 22.663]], "sites_fractional": [["W", 0.1806, 0.6892, 0.0579], ["S", 0.8472, 0.3561, 0.9884], ["S", 0.8488, 0.3585, 0.1262], ["W", 0.3479, 0.0249, 0.0583], ["S", 0.0155, 0.6908, 0.9883], ["S", 0.0148, 0.6912, 0.1254], ["W", 0.1807, 0.1902, 0.0572], ["S", 0.8474, 0.8572, 0.9884], ["S", 0.8477, 0.856, 0.1265], ["W", 0.3479, 0.5236, 0.0575], ["S", 0.0138, 0.1891, 0.9883], ["S", 0.0152, 0.1911, 0.1263], ["W", 0.5149, 0.8564, 0.059], ["S", 0.1817, 0.524, 0.9883], ["S", 0.1808, 0.5226, 0.1262], ["W", 0.5149, 0.3568, 0.057], ["S", 0.1815, 0.0238, 0.9888], ["S", 0.1804, 0.0243, 0.1265], ["W", 0.6811, 0.6905, 0.0573], ["S", 0.3485, 0.3577, 0.9886], ["S", 0.3484, 0.3565, 0.1255], ["W", 0.848, 0.0231, 0.0578], ["S", 0.5141, 0.6912, 0.9889], ["S", 0.5138, 0.6884, 0.1271], ["W", 0.6813, 0.1907, 0.058], ["S", 0.348, 0.8574, 0.9912], ["S", 0.3468, 0.8566, 0.1273], ["W", 0.8483, 0.5237, 0.0569], ["S", 0.5143, 0.1893, 0.9887], ["S", 0.5151, 0.1921, 0.1268], ["W", 0.014, 0.8573, 0.0571], ["S", 0.6815, 0.5239, 0.9879], ["S", 0.6813, 0.5233, 0.1251], ["W", 0.0144, 0.3565, 0.0571], ["S", 0.6801, 0.023, 0.9897], ["S", 0.6822, 0.0247, 0.1273], ["Ti", 0.2404, 0.0671, 0.4618], ["Ti", 0.8306, 0.4846, 0.3933], ["O", 0.886, 0.5942, 0.5442], ["Ga", 0.3522, 0.911, 0.3845], ["O", 0.6357, 0.1317, 0.6634], ["O", 0.7043, 0.7694, 0.4004], ["O", 0.0611, 0.8964, 0.4969], ["Ti", 0.7092, 0.7806, 0.5877], ["O", 0.2239, 0.1461, 0.5415], ["Ga", 0.2733, 0.8832, 0.5771], ["O", 0.0064, 0.2428, 0.5163], ["Ga", 0.0759, 0.3176, 0.5922], ["Ti", 0.518, 0.756, 0.812], ["Ga", 0.0591, 0.9921, 0.5725], ["O", 0.4006, 0.8037, 0.8659], ["Ga", 0.5695, 0.9635, 0.6288], ["O", 0.6794, 0.4449, 0.4521], ["O", 0.7683, 0.3154, 0.7774], ["O", 0.6781, 0.9268, 0.8497], ["O", 0.0488, 0.5012, 0.7648], ["O", 0.1667, 0.1721, 0.3198], ["O", 0.1546, 0.8945, 0.2732], ["O", 0.7035, 0.5044, 0.3393], ["Ga", 0.3883, 0.5515, 0.5201], ["Ga", 0.0405, 0.3785, 0.4621], ["O", 0.4895, 0.0822, 0.8094], ["O", 0.9873, 0.3202, 0.2676], ["O", 0.4284, 0.8011, 0.7579], ["O", 0.6913, 0.7799, 0.7754], ["O", 0.7146, 0.6983, 0.5133], ["O", 0.9783, 0.5856, 0.3418], ["Ga", 0.1456, 0.0379, 0.8333], ["O", 0.5998, 0.9878, 0.5479], ["O", 0.5407, 0.2927, 0.7048], ["O", 0.1464, 0.639, 0.248], ["Ti", 0.9835, 0.5734, 0.6059], ["O", 0.2095, 0.7439, 0.4235], ["O", 0.8548, 0.5732, 0.2324], ["Ti", 0.0515, 0.6945, 0.4783], ["Ga", 0.8808, 0.0764, 0.391], ["O", 0.9721, 0.9743, 0.3987], ["O", 0.3307, 0.9719, 0.5068], ["O", 0.5077, 0.668, 0.5869], ["O", 0.792, 0.3135, 0.3724], ["Ga", 0.5803, 0.2519, 0.7771], ["Ti", 0.7213, 0.6693, 0.7193], ["O", 0.4162, 0.4147, 0.3648], ["Ga", 0.6971, 0.5214, 0.5264], ["O", 0.2175, 0.9799, 0.3879], ["Ti", 0.0139, 0.6798, 0.2734], ["O", 0.2412, 0.34, 0.7601], ["O", 0.1548, 0.9245, 0.6193], ["O", 0.5201, 0.9913, 0.4306], ["O", 0.4864, 0.1747, 0.5759], ["O", 0.8741, 0.9404, 0.5475], ["O", 0.5428, 0.3804, 0.8212], ["Ti", 0.2057, 0.3053, 0.3722], ["O", 0.9773, 0.5044, 0.4547], ["O", 0.6941, 0.9009, 0.6491], ["O", 0.5186, 0.3896, 0.2411], ["O", 0.0758, 0.6866, 0.6725], ["O", 0.9299, 0.8174, 0.7282], ["O", 0.7742, 0.5599, 0.7598], ["O", 0.9019, 0.6978, 0.4337], ["O", 0.0823, 0.2935, 0.6738], ["O", 0.7745, 0.0567, 0.3262], ["Ti", 0.5781, 0.8392, 0.4226], ["Ti", 0.0949, 0.8787, 0.7003], ["O", 0.3765, 0.8536, 0.6339], ["O", 0.7001, 0.2609, 0.2571], ["O", 0.0453, 0.4631, 0.5873], ["Ga", 0.3797, 0.3949, 0.8161], ["O", 0.963, 0.0195, 0.2574], ["Ti", 0.3951, 0.2869, 0.573], ["Ti", 0.4531, 0.4846, 0.281], ["Ga", 0.8663, 0.063, 0.6716], ["O", 0.2266, 0.9375, 0.8596], ["Ti", 0.0763, 0.9702, 0.3267], ["O", 0.2712, 0.2282, 0.8609], ["Ga", 0.2805, 0.6257, 0.4035], ["O", 0.1435, 0.7091, 0.5485], ["O", 0.9028, 0.0926, 0.7486], ["O", 0.4766, 0.7203, 0.4765], ["O", 0.319, 0.2529, 0.6495], ["Ti", 0.8764, 0.4713, 0.7394], ["Ti", 0.8644, 0.8342, 0.4619], ["O", 0.1789, 0.0584, 0.75], ["O", 0.3931, 0.9624, 0.3068], ["O", 0.446, 0.19, 0.4518], ["O", 0.2772, 0.5778, 0.6865], ["Ga", 0.4926, 0.3727, 0.4291], ["Ti", 0.5367, 0.104, 0.4963], ["Ti", 0.3454, 0.9118, 0.8155], ["O", 0.4533, 0.4261, 0.5029], ["Ti", 0.799, 0.1088, 0.5293], ["O", 0.9703, 0.9771, 0.8556], ["Ga", 0.1463, 0.43, 0.732], ["O", 0.4376, 0.7711, 0.3666], ["O", 0.9189, 0.7945, 0.3118], ["Ti", 0.6273, 0.2852, 0.6416], ["Ti", 0.1754, 0.1897, 0.6989], ["Ti", 0.8183, 0.2378, 0.303], ["O", 0.5336, 0.5613, 0.7039], ["O", 0.8675, 0.1627, 0.6061], ["O", 0.7732, 0.7042, 0.6366], ["O", 0.5946, 0.6628, 0.2826], ["O", 0.2357, 0.4978, 0.4658], ["O", 0.2299, 0.8549, 0.7467], ["O", 0.2301, 0.2207, 0.4357], ["O", 0.0147, 0.2632, 0.3972], ["Ga", 0.6932, 0.4234, 0.2612], ["Ga", 0.734, 0.6906, 0.3333], ["Ga", 0.2742, 0.742, 0.6992], ["O", 0.2136, 0.4857, 0.3482], ["O", 0.2873, 0.423, 0.5854], ["O", 0.7676, 0.9936, 0.4568], ["Ga", 0.8389, 0.957, 0.8041], ["O", 0.4344, 0.5749, 0.8342], ["Ga", 0.408, 0.5463, 0.6481], ["O", 0.8264, 0.4337, 0.6578], ["O", 0.735, 0.2215, 0.5007], ["O", 0.0285, 0.0447, 0.6507], ["O", 0.5955, 0.4259, 0.5927], ["Ga", 0.157, 0.4856, 0.2691], ["O", 0.3036, 0.4659, 0.2413], ["H", 0.4404, 0.916, 0.2904], ["H", 0.0083, 0.1216, 0.2549], ["H", 0.8666, 0.9907, 0.2689], ["H", 0.2605, 0.9244, 0.2801], ["H", 0.6723, 0.9931, 0.8757], ["H", 0.3929, 0.8024, 0.9086], ["H", 0.627, 0.4687, 0.8095], ["H", 0.3199, 0.2258, 0.896]]}, "structure_after_r2scan": {"lattice_angstrom": [[10.97, 0.0, 0.0], [-5.485, 9.5, 0.0], [0.0, 0.0, 22.663]], "sites_fractional": [["W", 0.1828, 0.7093, 0.0557], ["S", 0.8498, 0.3765, 0.9855], ["S", 0.8506, 0.3771, 0.1241], ["W", 0.3501, 0.0443, 0.0558], ["S", 0.0174, 0.7104, 0.9857], ["S", 0.017, 0.7105, 0.1241], ["W", 0.1832, 0.2102, 0.0548], ["S", 0.8494, 0.8761, 0.9859], ["S", 0.8495, 0.8757, 0.1245], ["W", 0.35, 0.5431, 0.0551], ["S", 0.0161, 0.2092, 0.9854], ["S", 0.0171, 0.2101, 0.1243], ["W", 0.5169, 0.8764, 0.0563], ["S", 0.1833, 0.5434, 0.9857], ["S", 0.183, 0.5416, 0.1241], ["W", 0.517, 0.3765, 0.0544], ["S", 0.1832, 0.0433, 0.9863], ["S", 0.1827, 0.044, 0.1247], ["W", 0.6833, 0.7099, 0.0551], ["S", 0.3504, 0.3776, 0.9855], ["S", 0.3509, 0.376, 0.1235], ["W", 0.8502, 0.0428, 0.0552], ["S", 0.5169, 0.7105, 0.9863], ["S", 0.5163, 0.7086, 0.125], ["W", 0.6833, 0.2104, 0.0552], ["S", 0.3497, 0.8772, 0.9881], ["S", 0.3494, 0.8766, 0.1254], ["W", 0.8506, 0.5436, 0.0548], ["S", 0.516, 0.209, 0.9855], ["S", 0.5173, 0.2112, 0.1245], ["W", 0.0163, 0.8765, 0.055], ["S", 0.684, 0.544, 0.9853], ["S", 0.6831, 0.5427, 0.1235], ["W", 0.0164, 0.376, 0.0547], ["S", 0.6826, 0.0428, 0.9865], ["S", 0.6843, 0.0444, 0.1249], ["Ti", 0.2389, 0.0624, 0.4625], ["Ti", 0.8315, 0.4802, 0.3933], ["O", 0.8841, 0.5869, 0.5446], ["Ga", 0.3515, 0.9055, 0.3843], ["O", 0.6356, 0.1234, 0.6659], ["O", 0.705, 0.7652, 0.4013], ["O", 0.0597, 0.8912, 0.4984], ["Ti", 0.7078, 0.7747, 0.5874], ["O", 0.2238, 0.1405, 0.5426], ["Ga", 0.2724, 0.8802, 0.5787], ["O", 0.0047, 0.2363, 0.5175], ["Ga", 0.0734, 0.3117, 0.5937], ["Ti", 0.5186, 0.7503, 0.8114], ["Ga", 0.0565, 0.988, 0.5729], ["O", 0.3994, 0.7947, 0.8654], ["Ga", 0.5674, 0.9559, 0.6305], ["O", 0.6783, 0.4406, 0.4516], ["O", 0.7672, 0.3069, 0.7779], ["O", 0.6775, 0.9236, 0.8489], ["O", 0.0489, 0.4992, 0.7649], ["O", 0.1657, 0.1682, 0.3209], ["O", 0.1551, 0.8914, 0.2748], ["O", 0.7046, 0.5003, 0.3394], ["Ga", 0.388, 0.5459, 0.5209], ["Ga", 0.0412, 0.3743, 0.4642], ["O", 0.4831, 0.075, 0.8095], ["O", 0.9868, 0.3149, 0.2701], ["O", 0.4321, 0.797, 0.7567], ["O", 0.6925, 0.7755, 0.775], ["O", 0.7151, 0.6916, 0.514], ["O", 0.9797, 0.5833, 0.3428], ["Ga", 0.145, 0.0314, 0.8333], ["O", 0.5988, 0.9823, 0.5498], ["O", 0.5403, 0.2864, 0.7051], ["O", 0.1478, 0.6358, 0.2497], ["Ti", 0.9823, 0.567, 0.6061], ["O", 0.2093, 0.7398, 0.4252], ["O", 0.8559, 0.5696, 0.2333], ["Ti", 0.0513, 0.6894, 0.4792], ["Ga", 0.8801, 0.0731, 0.3919], ["O", 0.972, 0.971, 0.4005], ["O", 0.3303, 0.9657, 0.5079], ["O", 0.5064, 0.6613, 0.5876], ["O", 0.7926, 0.3082, 0.3732], ["Ga", 0.5794, 0.2449, 0.7778], ["Ti", 0.722, 0.6646, 0.7189], ["O", 0.4156, 0.4101, 0.3658], ["Ga", 0.6944, 0.5135, 0.5264], ["O", 0.2164, 0.974, 0.3891], ["Ti", 0.0149, 0.6766, 0.2737], ["O", 0.2365, 0.3303, 0.7624], ["O", 0.1528, 0.9209, 0.6207], ["O", 0.5186, 0.9874, 0.4316], ["O", 0.48, 0.1634, 0.5803], ["O", 0.8717, 0.9358, 0.5471], ["O", 0.5444, 0.3757, 0.8206], ["Ti", 0.2049, 0.3017, 0.3728], ["O", 0.9775, 0.4995, 0.4555], ["O", 0.6929, 0.8942, 0.6497], ["O", 0.5192, 0.3872, 0.2412], ["O", 0.0779, 0.6815, 0.672], ["O", 0.9295, 0.8113, 0.7263], ["O", 0.7738, 0.5543, 0.7595], ["O", 0.9027, 0.6934, 0.4345], ["O", 0.0807, 0.2912, 0.6754], ["O", 0.7715, 0.051, 0.3279], ["Ti", 0.5786, 0.8348, 0.4227], ["Ti", 0.0964, 0.8694, 0.7011], ["O", 0.3746, 0.8481, 0.6351], ["O", 0.6985, 0.2569, 0.2578], ["O", 0.0447, 0.458, 0.5847], ["Ga", 0.3798, 0.3877, 0.8167], ["O", 0.963, 0.0147, 0.2589], ["Ti", 0.3932, 0.2793, 0.5754], ["Ti", 0.4525, 0.4801, 0.2816], ["Ga", 0.862, 0.0592, 0.6719], ["O", 0.2209, 0.927, 0.8601], ["Ti", 0.0743, 0.9655, 0.3274], ["O", 0.2785, 0.2183, 0.8603], ["Ga", 0.2784, 0.6209, 0.4042], ["O", 0.1422, 0.7067, 0.5499], ["O", 0.9069, 0.0868, 0.7483], ["O", 0.4812, 0.7157, 0.4772], ["O", 0.3154, 0.2467, 0.6511], ["Ti", 0.8744, 0.4636, 0.7402], ["Ti", 0.8642, 0.828, 0.4624], ["O", 0.1769, 0.0495, 0.7497], ["O", 0.3966, 0.9661, 0.3081], ["O", 0.4447, 0.1858, 0.4545], ["O", 0.2767, 0.5707, 0.6879], ["Ga", 0.4908, 0.3677, 0.43], ["Ti", 0.5332, 0.0964, 0.497], ["Ti", 0.3418, 0.9035, 0.8175], ["O", 0.4538, 0.4213, 0.5043], ["Ti", 0.7965, 0.104, 0.53], ["O", 0.9705, 0.9727, 0.8553], ["Ga", 0.1463, 0.4248, 0.7346], ["O", 0.435, 0.7682, 0.3679], ["O", 0.9182, 0.7902, 0.3134], ["Ti", 0.6267, 0.2764, 0.6425], ["Ti", 0.1691, 0.1818, 0.6997], ["Ti", 0.8154, 0.232, 0.3037], ["O", 0.5342, 0.5547, 0.7032], ["O", 0.8652, 0.1605, 0.6071], ["O", 0.7722, 0.6975, 0.6356], ["O", 0.5921, 0.6599, 0.2847], ["O", 0.2362, 0.4944, 0.4668], ["O", 0.2271, 0.843, 0.7489], ["O", 0.2307, 0.216, 0.4363], ["O", 0.0158, 0.2588, 0.3991], ["Ga", 0.6931, 0.4199, 0.2606], ["Ga", 0.7326, 0.6852, 0.3337], ["Ga", 0.2752, 0.7351, 0.7003], ["O", 0.2134, 0.4817, 0.3491], ["O", 0.2852, 0.4171, 0.5862], ["O", 0.7646, 0.9911, 0.4572], ["Ga", 0.8379, 0.9528, 0.8048], ["O", 0.435, 0.5688, 0.832], ["Ga", 0.406, 0.5391, 0.6486], ["O", 0.8275, 0.4274, 0.6586], ["O", 0.7312, 0.2165, 0.5028], ["O", 0.0262, 0.0462, 0.6488], ["O", 0.5953, 0.4161, 0.5927], ["Ga", 0.1559, 0.4806, 0.2696], ["O", 0.3014, 0.4591, 0.2427], ["H", 0.449, 0.9268, 0.2901], ["H", 0.0044, 0.1166, 0.256], ["H", 0.8639, 0.9801, 0.2674], ["H", 0.2611, 0.924, 0.2805], ["H", 0.6727, 0.9862, 0.8775], ["H", 0.3983, 0.7972, 0.9082], ["H", 0.6284, 0.4647, 0.8094], ["H", 0.3331, 0.2114, 0.8924]]}, "definitions": "The barrier for holes is the channel's valence edge less the insulator's, and that for electrons is the insulator's conduction edge less the channel's. By our own rule, the glass's valence edge passes over one filled level for every 20 anions, which in oxides usually puts it 0.2 to 0.7 eV under the highest, and with nitrogen can put it further. Its conduction edge passes over up to as many empty levels that are spread over fewer than ten atoms.", "run_times": ["r²SCAN and HSE06 on the channel in our DFT code, 2 runs (3 to 12 atoms): 22 to 28 s each on 16 vCPUs (AMD EPYC, Intel Xeon).", "melt, quench and vibrations of the glass with PET-MAD, 6 runs (110 atoms): 2,395 to 4,242 s each on 4 vCPUs (AMD EPYC).", "r²SCAN relaxation of the glass in our DFT code, 6 runs (110 atoms): 220 to 949 s each on 16 vCPUs (AMD EPYC, Intel Xeon).", "levels of the glass in our DFT code, once with HSE06 and twice with dielectric-dependent PBE0, 6 runs (110 atoms): 337 to 811 s each on 16 vCPUs (AMD EPYC, Intel Xeon).", "melt and quench of the film with PET-MAD, 16 runs (133 atoms): 2,153 to 2,574 s each on 4 vCPUs (AMD EPYC).", "relaxation of the sheet on the film with PET-MAD and D3, 16 runs (169 atoms): 456 to 1,053 s each on 4 vCPUs (AMD EPYC).", "r²SCAN+rVV10 relaxation of the stack in our DFT code, 16 runs (169 atoms): 63 to 134 s each on 16 vCPUs (AMD EPYC, Intel Xeon)."]}